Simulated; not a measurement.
{"formula": "Ba2CaMgAl2F14", "space_group": "C2/c", "property": "surface energy and band edges", "of": {"face": "(0 0 1)", "terminations": ["half a plane of Ca, with F at 0.50 Å beneath it as cut", "half a plane of Ca, with F at 0.50 Å beneath it as cut"]}, "method": {"name": "r²SCAN on a slab, with HSE06 for the band edges that are marked so", "program": "dft", "known_error": "In our tests on ten faces, ionisation energies were on average 0.4 eV off in HSE06 and 0.8 in r²SCAN, and up to 1.1 and 1.7 too low (MgO), and seven faces' affinities 0.3 and 0.4 eV off on average, and up to 0.9 and 1.2; the surface energy is untested."}, "notes": ["The band edges are the crystal's own, and leave out the face's states in the gap, which either side may hold.", "The cut leaves half of one plane on each side, and a face that ends in a whole plane can have very different values.", "The cut breaks 11.3 Ba–F (2.78 to 3.18 Å) and 11.3 Ca–F (2.22 to 2.52 Å) bonds per nm², for the two new faces together.", "The slab's two sides end in the same planes, but their atoms may lie differently, so its energy and stress are their means, and any pair of numbers has one for each.", "The slab is bare and stoichiometric. A learned potential (PET-OMat) chose its cut and starting positions, from which r²SCAN relaxed it, with its middle held. A reconstruction may have been missed.", "The remaining notes are on the crystal's structure and ground state.", "The gap of a halide in r²SCAN is typically 25 to 35% too narrow, by our tests."], "caution": "Some of these results are doubtful; see the notes after them.", "values": {"mean_surface_energy_J_per_m2": 0.71, "ionisation_energy_eV": [8.12, 8.2], "electron_affinity_eV": [-0.31, -0.23], "ionisation_energy_hse06_eV": [9.2, 9.28], "electron_affinity_hse06_eV": [-0.55, -0.47], "filled_surface_states_above_valence_top_eV": 0.72, "empty_surface_states_below_conduction_bottom_eV": 1.11, "mean_tensile_surface_stress_averaged_over_directions_N_per_m": -0.1, "outer_atoms_move_out_from_slab_middle_A": [{"Ca": -0.56}, {"Ca": -0.59}]}, "structure": {"cell": {"a": 13.57, "b": 5.198, "c": 14.58, "beta": 92.08}, "sites": [["Ba", "8f", 0.192, 0.4618, 0.1179], ["Ca", "4e", 0, 0.938, 0.25], ["Mg", "4a", 0, 0, 0], ["Al", "8f", 0.116, 0.4949, 0.3785], ["F", "8f", 0.0072, 0.4403, 0.6592], ["F", "8f", 0.0663, 0.0522, 0.1192], ["F", "8f", 0.0783, 0.3124, 0.4765], ["F", "8f", 0.1124, 0.2114, 0.9492], ["F", "8f", 0.1271, 0.218, 0.3063], ["F", "8f", 0.1587, 0.3017, 0.7847], ["F", "8f", 0.2406, 0.459, 0.422]], "relaxed_in": "r²SCAN", "starting_structure": "a measured one from the Crystallography Open Database", "slab": {"atoms": 160, "thickness_A": 29.1, "surface_cell": {"a": 7.27, "b": 10.34, "gamma": 110.1}}}, "ground_state": {"method": "r²SCAN", "program": "dft", "energy_above_hull_meV_per_atom": 0, "magnetic_order": "none"}, "notes_on_the_results": {"notes": ["The lowest of the face's empty states lies only 0.80 eV under the lower of the two vacuum levels. If it's on that side, it may reach well outside the face.", "The gap is wider than any in our tests, so the band edges may be off by more than in those.", "Another cut of this face gives 0.79 J/m², as the mean of its two sides."]}, "run_times": {"this_property": ["The learned potential PET-OMat, first guess at the structure, which DFT may not use (40 atoms): 12 s on 4 vCPUs (AMD EPYC).", "The learned potential PET-OMat, screening and relaxations of candidate slabs, 4 runs: from 1.9 min (at most 128 atoms, 1 face) to 17 min (at most 128 atoms, 13 faces) on 16 vCPUs (AMD EPYC), summing to 34 min.", "r²SCAN relaxation in a fixed cell, 9 runs (cell with vacuum): from 19 s (40 atoms, 12 k-points, 6 steps) to 5.1 min (200 atoms, 4 k-points, 6 steps) on 16 vCPUs, summing to 21 min.", "r²SCAN relaxation in a fixed cell (120 atoms, 4 k-points, cell with vacuum, 6 steps): 7 s on one H100 GPU.", "r²SCAN single point, 5 runs: from 55 s (40 atoms, 6 k-points, cell with vacuum) to 5.1 min (120 atoms, 4 k-points, cell with vacuum) on 4 vCPUs, summing to 12 min.", "r²SCAN single point, 16 runs: from 10 s (80 atoms, 4 k-points, cell with vacuum) to 2.6 min (200 atoms, 4 k-points, cell with vacuum) on 16 vCPUs, summing to 18 min.", "r²SCAN single point with band energies, 5 runs (cell with vacuum): from 67 s (80 atoms, 12 k-points, bands at 29 k-points) to 15 min (200 atoms, 4 k-points, bands at 14 k-points) on 16 vCPUs, summing to 39 min.", "r²SCAN single point with band energies, 2 runs (40 atoms, bands at 1 k-point): 26 s (12 k-points) and 27 s (15 k-points) on 4 vCPUs (Intel Xeon).", "HSE06 single point (40 atoms, 12 k-points): 22 s on 16 vCPUs (AMD EPYC).", "HSE06 single point, 5 runs (cell with vacuum): from 45 s (80 atoms, 3 k-points) to 3.8 min (120 atoms, 2 k-points) on 16 vCPUs, summing to 9.8 min.", "Together these used 34 vCPU-hours and 7 s of an H100.", "These runs were for 5 cuts of its faces together."]}}